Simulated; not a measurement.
{"formula": "Mn2CrO4", "space_group": "C2/c", "property": "infrared spectrum", "method": {"name": "r²SCAN+U (U = 1.7 eV on Mn and 1 eV on Cr), from the harmonic vibrations at Γ and the Born charges, with those charges from Berry phases, and with the electronic permittivity in HSE06", "program": "dft", "known_error": "In our tests of r²SCAN on 200 measured infrared and Raman lines of 41 crystals, half of the frequencies were within 1.6% and nine in ten within 7%, soft ones worst, but no intensity was compared with a measurement; none of those tests was on a magnet."}, "notes": ["In our tests HSE06's electronic permittivity was 5% below the measured one in MnO, and 7 to 25% below PBEsol+U's in four oxides.", "By symmetry, the optical modes are 7Ag + 8Bg, seen in Raman spectra alone; and 12Au + 12Bu, seen in infrared spectra alone.", "Only a few kinds of bond are examined in naming a mode's motion, so it may also stretch others.", "The magnetic order has less symmetry than the atoms, and the modes are averaged over its domains, so any splitting that it causes is left out.", "The lines are at their harmonic, transverse frequencies. Stability away from Γ wasn't calculated. Intensities are areas, averaged over directions and for a mole of the formula as it's written. A relative one has the largest as 100, and is null where symmetry forbids the line. Brackets give the direction of the field that is absorbed. Only the main shares of the kinetic energy are given.", "The remaining notes are on the crystal's structure and ground state.", "In our tests on oxides, the gap in r²SCAN with a U missed measured ones by 0.5 eV on average, and was about as often too wide as too narrow.", "r²SCAN+U can choose the wrong magnetic order, or give one to a crystal that really has none."], "structure": {"cell": {"a": 8.242, "b": 8.425, "c": 5.975, "beta": 132.25}, "sites": [["Mn", "4c", 0.25, 0.25, 0], ["Mn", "4e", 0, 0.3809, 0.25], ["Cr", "4a", 0, 0, 0], ["O", "8f", 0.0181, 0.2354, -0.001], ["O", "8f", 0.2201, 0.0154, 0.954]], "relaxed_in": "r²SCAN+U (U = 1.7 eV on Mn and 1 eV on Cr)", "starting_structure": "a calculated one from the Materials Project"}, "values": {"infrared_active_lines": 24, "strongest_line_cm-1": 478, "its_intensity_km_per_mol": 838, "total_intensity_km_per_mol": 4549, "highest_polar_longitudinal_frequency_cm-1": 715, "lines": [{"frequency_cm-1": 158, "symmetry": "Bu (⊥ b)", "relative_intensity": 0, "raman_active": false, "kinetic_energy": "Mn 57%, Cr 26%, O 17%"}, {"frequency_cm-1": 164, "symmetry": "Au (∥ b)", "relative_intensity": 1, "raman_active": false, "kinetic_energy": "Mn 64%, O 19%, Cr 17%"}, {"frequency_cm-1": 179, "symmetry": "Bg", "relative_intensity": null, "raman_active": true, "kinetic_energy": "Mn 75%, O 25%"}, {"frequency_cm-1": 179, "symmetry": "Bu (⊥ b)", "relative_intensity": 3, "raman_active": false, "kinetic_energy": "Mn 84%"}, {"frequency_cm-1": 181, "symmetry": "Bg", "relative_intensity": null, "raman_active": true, "kinetic_energy": "Mn 94%"}, {"frequency_cm-1": 184, "symmetry": "Au (∥ b)", "relative_intensity": 2, "raman_active": false, "kinetic_energy": "Mn 70%, Cr 18%"}, {"frequency_cm-1": 184, "symmetry": "Ag", "relative_intensity": null, "raman_active": true, "kinetic_energy": "Mn 87%"}, {"frequency_cm-1": 196, "symmetry": "Bu (⊥ b)", "relative_intensity": 3, "raman_active": false, "kinetic_energy": "Mn 50%, Cr 35%, O 15%"}, {"frequency_cm-1": 209, "symmetry": "Bu (⊥ b)", "relative_intensity": 0, "raman_active": false, "kinetic_energy": "Mn 43%, Cr 37%, O 21%"}, {"frequency_cm-1": 241, "symmetry": "Au (∥ b)", "relative_intensity": 0, "raman_active": false, "kinetic_energy": "Mn 55%, Cr 30%, O 15%"}, {"frequency_cm-1": 261, "symmetry": "Bg", "relative_intensity": null, "raman_active": true, "kinetic_energy": "O 83%, Mn 17%", "motion": "stretches Mn–O"}, {"frequency_cm-1": 293, "symmetry": "Au (∥ b)", "relative_intensity": 0, "raman_active": false, "kinetic_energy": "Cr 57%, Mn 39%"}, {"frequency_cm-1": 297, "symmetry": "Ag", "relative_intensity": null, "raman_active": true, "kinetic_energy": "O 94%", "motion": "stretches Mn–O"}, {"frequency_cm-1": 299, "symmetry": "Bu (⊥ b)", "relative_intensity": 40, "raman_active": false, "kinetic_energy": "O 50%, Mn 45%", "motion": "stretches Mn–O"}, {"frequency_cm-1": 331, "symmetry": "Au (∥ b)", "relative_intensity": 13, "raman_active": false, "kinetic_energy": "Cr 49%, Mn 34%, O 18%"}, {"frequency_cm-1": 360, "symmetry": "Bu (⊥ b)", "relative_intensity": 2, "raman_active": false, "kinetic_energy": "Mn 45%, Cr 32%, O 23%"}, {"frequency_cm-1": 379, "symmetry": "Au (∥ b)", "relative_intensity": 0, "raman_active": false, "kinetic_energy": "O 56%, Mn 22%, Cr 22%"}, {"frequency_cm-1": 382, "symmetry": "Bu (⊥ b)", "relative_intensity": 43, "raman_active": false, "kinetic_energy": "Cr 45%, O 29%, Mn 25%"}, {"frequency_cm-1": 392, "symmetry": "Bg", "relative_intensity": null, "raman_active": true, "kinetic_energy": "O 100%"}, {"frequency_cm-1": 408, "symmetry": "Ag", "relative_intensity": null, "raman_active": true, "kinetic_energy": "O 100%", "motion": "stretches Mn–O"}, {"frequency_cm-1": 422, "symmetry": "Ag", "relative_intensity": null, "raman_active": true, "kinetic_energy": "O 100%", "motion": "stretches Cr–O"}, {"frequency_cm-1": 435, "symmetry": "Au (∥ b)", "relative_intensity": 6, "raman_active": false, "kinetic_energy": "O 61%, Mn 22%, Cr 17%", "motion": "stretches Cr–O"}, {"frequency_cm-1": 440, "symmetry": "Bu (⊥ b)", "relative_intensity": 28, "raman_active": false, "kinetic_energy": "O 74%, Cr 24%", "motion": "stretches Cr–O"}, {"frequency_cm-1": 453, "symmetry": "Au (∥ b)", "relative_intensity": 43, "raman_active": false, "kinetic_energy": "Cr 48%, O 48%", "motion": "stretches Cr–O"}, {"frequency_cm-1": 456, "symmetry": "Bu (⊥ b)", "relative_intensity": 43, "raman_active": false, "kinetic_energy": "O 77%", "motion": "stretches Cr–O and Mn–O"}, {"frequency_cm-1": 468, "symmetry": "Bg", "relative_intensity": null, "raman_active": true, "kinetic_energy": "O 96%", "motion": "stretches Cr–O and Mn–O"}, {"frequency_cm-1": 477, "symmetry": "Au (∥ b)", "relative_intensity": 45, "raman_active": false, "kinetic_energy": "O 86%", "motion": "stretches Mn–O and Cr–O"}, {"frequency_cm-1": 478, "symmetry": "Bu (⊥ b)", "relative_intensity": 100, "raman_active": false, "kinetic_energy": "O 70%, Mn 19%", "motion": "stretches Cr–O and Mn–O"}, {"frequency_cm-1": 489, "symmetry": "Ag", "relative_intensity": null, "raman_active": true, "kinetic_energy": "O 95%", "motion": "stretches Mn–O and Cr–O"}, {"frequency_cm-1": 490, "symmetry": "Bg", "relative_intensity": null, "raman_active": true, "kinetic_energy": "O 95%", "motion": "stretches Mn–O"}, {"frequency_cm-1": 497, "symmetry": "Au (∥ b)", "relative_intensity": 40, "raman_active": false, "kinetic_energy": "O 84%", "motion": "stretches Cr–O and Mn–O"}, {"frequency_cm-1": 566, "symmetry": "Bg", "relative_intensity": null, "raman_active": true, "kinetic_energy": "O 99%", "motion": "stretches Mn–O"}, {"frequency_cm-1": 567, "symmetry": "Ag", "relative_intensity": null, "raman_active": true, "kinetic_energy": "O 99%", "motion": "stretches Mn–O"}, {"frequency_cm-1": 570, "symmetry": "Bu (⊥ b)", "relative_intensity": 26, "raman_active": false, "kinetic_energy": "O 78%", "motion": "stretches Mn–O"}, {"frequency_cm-1": 577, "symmetry": "Au (∥ b)", "relative_intensity": 28, "raman_active": false, "kinetic_energy": "O 81%", "motion": "stretches Mn–O"}, {"frequency_cm-1": 596, "symmetry": "Bu (⊥ b)", "relative_intensity": 69, "raman_active": false, "kinetic_energy": "O 76%, Mn 17%", "motion": "stretches Mn–O"}, {"frequency_cm-1": 597, "symmetry": "Bg", "relative_intensity": null, "raman_active": true, "kinetic_energy": "O 97%", "motion": "stretches Mn–O"}, {"frequency_cm-1": 636, "symmetry": "Au (∥ b)", "relative_intensity": 5, "raman_active": false, "kinetic_energy": "O 88%", "motion": "stretches Mn–O"}, {"frequency_cm-1": 653, "symmetry": "Ag", "relative_intensity": null, "raman_active": true, "kinetic_energy": "O 100%", "motion": "stretches Mn–O"}]}, "ground_state": {"method": "r²SCAN+U", "program": "dft", "energy_above_hull_meV_per_atom": 7, "magnetic_order": "antiferromagnetic"}, "notes_on_the_results": {"notes": ["The Born charges, as means over directions and each element's atoms, are 2.67 for Mn, 2.94 for Cr and −2.07 for O. A line's dipole needn't follow from the mean Born charges, since their principal values run from 2.16 to 4.40 for Mn, from 1.91 to 4.31 for Cr and from −2.52 to −1.64 for O."]}, "run_times": {"this_property": ["r²SCAN+U finite-difference Γ-point phonons with their ground state (14 atoms, 144 k-points, spin-polarised): 23 min on 16 vCPUs (Intel Xeon).", "r²SCAN+U single point with Berry-phase polarisation, 43 runs (14 atoms, 7×7×7 k-mesh, spin-polarised): 26 s to 2.2 min each on 16 vCPUs, summing to 49 min.", "HSE06 single point (14 atoms, 60 k-points, spin-polarised): 6.2 min on 16 vCPUs (Intel Xeon).", "HSE06 DFPT permittivity and Born charges with their ground state (14 atoms, 60 k-points, further k-points of its own for the field's response, spin-polarised): 8.0 min on 32 vCPUs (Intel Xeon).", "Together these used 25 vCPU-hours."]}}